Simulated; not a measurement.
{"formula": "TiAg3Au12", "space_group": "P4/mmm", "property": "orbital make-up of the electronic states", "method": {"name": "r²SCAN, with Löwdin's projections of the states", "program": "our DFT code", "known_error": "In our tests on 61 crystals, our DFT code and VASP agreed within 0.05 eV on a centre and 1 point on a share nine times in ten, but another choice of orbitals often changes a share by 10 to 60% of itself, and typically moves a centre by 0.1 eV, or by 0.3 for an early metal's d and 0.7 for a metal's p."}, "notes": ["Our DFT code projects the states on free atoms' orbitals, made orthogonal by Löwdin's method, and our own script averages over energy, so counts and shares are approximate.", "A shell's centre is the mean energy of the middle 80% of its filled states, over all its element's atoms, and its marks are the means around their 10% and 90% points. Its count includes its share of the bonds, so a formally empty shell has one too.", "Energies are from the Fermi level, and states are counted down to −12 eV, or −17 for Ti 3d. A shell may have gaps between its marks, so its centre is a mean and needn't be a level. Weight in a distant band can pull a mark far out, and the centre too.", "Densities of states are of both spins, and are converged to about 5%, except beside narrow peaks and in dips. Those at the Fermi level are averaged over about 0.1 eV, so beside a steep edge they take in its tail.", "These states are calculated without spin–orbit coupling, which would split Au 5d.", "The remaining notes are on the crystal's structure and ground state.", "r²SCAN can give a metal moments that are too large, or that the real one lacks, and can choose the wrong order."], "caution": "Some of these results are doubtful; see the notes after them.", "structure": {"cell": {"a": 4.112, "c": 16.455}, "sites": [["Ti", "1a", 0, 0, 0], ["Ag", "1b", 0, 0, 0.5], ["Ag", "2g", 0, 0, 0.2496], ["Au", "1c", 0.5, 0.5, 0], ["Au", "1d", 0.5, 0.5, 0.5], ["Au", "2h", 0.5, 0.5, 0.2492], ["Au", "4i", 0, 0.5, 0.1218], ["Au", "4i", 0, 0.5, 0.3746]], "relaxed_in": "r²SCAN", "starting_structure": "a calculated one from the Alexandria database"}, "values": {"filled_shells": {"Ti 3d": {"electrons_per_atom": 2.9, "centre_eV": -2.03, "lower_mark_eV": -6.1, "upper_mark_eV": -0.2}, "Ag 4d": {"electrons_per_atom": 9.9, "centre_eV": -4.54, "lower_mark_eV": -6.3, "upper_mark_eV": -2.8}, "Au 5d": {"electrons_per_atom": 9.7, "centre_eV": -4.44, "lower_mark_eV": -6.4, "upper_mark_eV": -2.5}}, "states_at_the_fermi_level_per_eV_per_atom": 0.38, "mean_states_per_eV_per_atom_in_ranges_from_the_fermi_level": {"−1.5 to 0 eV": 0.33, "−0.3 to 0 eV": 0.45, "0 to 0.3 eV": 0.33, "0 to 1.5 eV": 0.43}, "shares_at_the_fermi_level_percent": {"Ti 3d": 28, "Au 5d": 24, "Ag 4d": 1, "the rest": 48}, "states_at_the_fermi_level_per_eV_per_atom_of_its_element": {"Ti 3d": 1.67, "Ag 4d": 0.022, "Au 5d": 0.12}}, "ground_state": {"method": "r²SCAN", "program": "our DFT code", "energy_above_hull_meV_per_atom": 35, "magnetic_order": "antiferromagnetic"}, "notes_on_the_results": {"notes": ["Within 1.5 eV of the Fermi level the density of states, per eV and atom and averaged over about 0.1 eV, is highest (0.57) at +1.20 eV. Within 1.5 eV of the Fermi level it is lowest (0.21) at −0.75 eV.", "The rest of the states lies in shells that aren't named, such as most elements' outer s, or in no orbital, as between the atoms. At the Fermi level it is so large that the named shells are a poor description. Most metals' empty p shells aren't projected on, so their neighbours' counts and shares take in part of that weight."]}, "run_times": {"this_property": ["Our DFT code, r²SCAN single point with density of states, with its SCF unconverged (32 atoms, 108 k-points, 576-point k-mesh for the density of states, spin-polarised): 8.7 min on 16 vCPUs (Intel Xeon).", "Our DFT code, r²SCAN single point with density of states (32 atoms, 108 k-points, 576-point k-mesh for the density of states, spin-polarised): 19 min on 32 vCPUs (Intel Xeon).", "Together these used 13 vCPU-hours."]}}